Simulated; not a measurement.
{"title": "The residual resistivity of V3Si (A15) with vacancies on sites of Si, 6.2 for each 100 of all its sites, which is 25% of its Si sites", "composition, at.%": {"V": 80.0, "Si": 20.0}, "the perfect crystal": "V3Si (A15), Pm-3n (223)", "series": ["The residual resistivity of V3Si (A15) with vacancies on sites of Si", "The residual resistivity of V3Si (A15) with defects, about 6 for each 100 of all the crystal's sites", "The residual resistivity of silicides with vacancies on sites of Si, about 6 for each 100 of all the crystal's sites"], "method": "The Kubo–Greenwood formula, summed by our own script on the levels and velocities of plane-wave PAW DFT in VASP 6.6.1, in PBEsol, r²SCAN and LDA, all on structures that PBEsol relaxed at 400 eV on 2×2×2 k-points. Each method has one self-consistent run on each cell, on 8 other inequivalent k-points, at 400 eV, with a Gaussian smearing of 0.1 eV and the PBE PAW datasets Si and V_pv. The moments are collinear and began parallel, but were free to turn over, and no other magnetic order was tried. Each spin's resistivity is fitted alone, and the two are combined in parallel, as if no spin flipped. PBEsol comes first, since r²SCAN tends to overestimate metals' moments. Since weak moments are easily lost, each run's charge first settled without spin, and moments of 1.2 μB on each V then had 20 steps of plain mixing, before Pulay's. The atoms' relaxation lacked that care, and may have had smaller moments or none. The perfect crystal was run without spin, though r²SCAN gives it moments in some of our other runs. A periodic cell conducts perfectly by itself, so each one's conductivity, as a mean over directions, was summed with an added scattering rate η of 0.1 to 0.5 eV (a Lorentzian's half width), and fitted to 1/(ρ + aη) + cη. The result is the cells' mean ρ, and the extrapolation is our own. The atoms are at rest, so it leaves out phonons, as well as grain boundaries, surfaces, spin–orbit coupling and localisation beyond the cell.", "structures found by": "Three supercells of different shapes each had 144 V and 48 Si sites. In each, 12 random Si atoms were taken out. Each cell was shaken and relaxed on the learned potential PET-MAD, and PBEsol then relaxed its atoms and its cell. The disorder is frozen in, and wasn't annealed. We didn't calculate whether the crystal would hold so much, or would hold it in this form, so a real film may instead have other defects, clusters or a second phase.", "our tests": "We compared about 680 of our results with about 3 defects for each 100 sites, in PBEsol, with the dilute limit by another method and program, which they needn't match exactly. In hosts with ample carriers, about 530 defects with no spin gave a median of 0.99 times that limit, with four fifths between 0.78 and 1.22 times, and all between 0.3 and 2.5. Another 70 weak scatterers, whose limit is under 5 µΩ·cm, gave 0.8 to 2.3 times, and 34 that were run with spin 0.2 to 1.9. In semimetals and other hosts with few carriers, 46 gave 0.1 to 3.3 times. That leaves out the cases that we call unresolved and ten whose guests lay in another place, and no larger amount was compared. The functionals share these errors, so their spread is no bound on them.", "lab check": "This method narrowly passed its lab check on crystals. r²SCAN (or PBEsol, for three with moments) was off by a factor of 1.32 on average, where our limit for passing is 1.35, against the measured residual resistivities of 21 crystals with 2 to 26% of vacancies or solutes. It gave 0.6 to 1.3 times the measured value, but 3.5 times for one nitride whose perfect crystal is unstable. It put in the right order all ten pairs that differ only in amount, and whose measured values differ by over 20%. None had interstitials or exchanged atoms, and none was of NiAl, TiN, Ru, Mo, Rh or Ir.", "doubts": ["Its moments began parallel, and its electrons' spins never flip. Unaligned moments or spin–orbit coupling could raise the value. r²SCAN tends to overestimate metals' moments.", "Some of these results are doubtful; see the notes after them."], "results": {"PBEsol": {"the residual resistivity, in µΩ·cm": 98.3, "the same from each cell alone, µΩ·cm": [98.2, 100, 96.5], "the same from η of 0.2 to 0.6 eV, µΩ·cm": 99.6, "the same for each spin alone, along the starting moments and against them, as a mean over the cells with spin, µΩ·cm": [200, 200], "the same for the perfect crystal, which should give zero, µΩ·cm": 15.0, "states at the Fermi level, per eV and atom": 1.2, "the perfect crystal's states there": 1.9, "mean and largest size of an atom's moment, μB": [0.0, 0.02], "each cell's net moment and the sum of its atoms' moments' sizes, μB": [[0.0, 0.0], [0.0, 0.0], [0.0, 0.0]]}, "r²SCAN": {"the residual resistivity, in µΩ·cm": 105, "the same from each cell alone, µΩ·cm": [103, 107, 104], "the same from η of 0.2 to 0.6 eV, µΩ·cm": 106, "the same for each spin alone, along the starting moments and against them, as a mean over the cells with spin, µΩ·cm": [210, 210], "the same for the perfect crystal, which should give zero, µΩ·cm": 12.3, "states at the Fermi level, per eV and atom": 1.1, "mean and largest size of an atom's moment, μB": [0.06, 1.48], "each cell's net moment and the sum of its atoms' moments' sizes, μB": [[0.8, 9.9], [2.8, 11.3], [4.0, 9.0]]}, "LDA": {"the residual resistivity, in µΩ·cm": 96.5, "the same from each cell alone, µΩ·cm": [96.8, 98.3, 94.6], "the same from η of 0.2 to 0.6 eV, µΩ·cm": 97.9, "the same for each spin alone, along the starting moments and against them, as a mean over the cells with spin, µΩ·cm": [190, 190], "the same for the perfect crystal, which should give zero, µΩ·cm": 15.4, "states at the Fermi level, per eV and atom": 1.2, "the perfect crystal's states there": 1.9, "mean and largest size of an atom's moment, μB": [0.0, 0.0], "each cell's net moment and the sum of its atoms' moments' sizes, μB": [[0.0, 0.0], [0.0, 0.0], [0.0, 0.0]]}}, "the methods' range, as % of their mean": 9, "the resistivity over the number of defects for each 100 of all the sites, µΩ·cm": {"PBEsol": 16, "r²SCAN": 17, "LDA": 15}, "the relaxed cells, in PBEsol": {"density, g/cm³": 5.93, "the perfect crystal's density, g/cm³": 5.98, "swelling over the perfect crystal with as many sites, % by volume (unsure by 0.5 points or more)": -3.1, "the largest principal strain of any cell against the perfect crystal, at equal volumes, % (unsure by up to 2 points)": 1.6, "rms move of the atoms from their sites, Å": 0.5, "shortest and typical distance from an atom of the first element to the nearest of the second, Å": {"Si–Si": [3.79, 3.92], "Si–V": [2.39, 2.53], "V–V": [2.05, 2.3]}}, "the first cell": {"vectors, Å": [[-0.091, -9.142, -9.15], [0.033, -9.197, 9.204], [-13.865, -0.044, -0.093]], "atoms, Å": [["Si", -9.25, -13.79, -0.02], ["Si", -6.96, -11.5, 2.25], ["Si", -9.28, -9.17, -4.62], ["Si", -6.97, -6.88, -2.33], ["Si", -9.28, -9.19, -0.08], ["Si", -7.02, -6.95, 2.16], ["Si", -9.33, -9.16, 4.45], ["Si", -9.31, -4.59, -4.62], ["Si", -9.23, -4.56, -0.02], ["Si", -7.1, -11.36, -6.91], ["Si", -9.12, -4.6, 4.49], ["Si", -6.89, -11.54, -2.37], ["Si", -7.0, -6.83, -6.84], ["Si", -4.69, -13.76, 0.05], ["Si", -2.35, -11.46, 2.32], ["Si", -4.62, -9.31, -4.67], ["Si", -2.38, -6.84, -2.29], ["Si", -4.64, -9.22, -0.06], ["Si", -4.66, -9.14, 4.58], ["Si", -2.33, -6.88, 6.84], ["Si", -4.68, -4.56, -4.55], ["Si", -2.4, -2.21, -2.19], ["Si", -2.39, -6.86, -6.85], ["Si", -13.91, -13.77, -0.05], ["Si", -11.61, -11.48, 2.26], ["Si", -11.62, -6.86, -2.32], ["Si", -0.05, -9.16, 0.05], ["Si", -0.07, -9.12, 4.67], ["Si", -11.53, -6.96, 6.8], ["Si", -0.1, -4.55, -4.52], ["Si", -11.63, -11.47, 6.87], ["Si", -0.07, -4.51, 0.14], ["Si", -11.62, -11.48, -6.9], ["Si", -11.5, -11.48, -2.32], ["Si", -0.09, -18.32, 0.05], ["Si", -11.62, -16.07, 2.28], ["V", -8.11, -13.78, 2.28], ["V", -5.81, -13.78, 2.33], ["V", -9.28, -11.48, 1.1], ["V", -9.27, -11.49, 3.42], ["V", -6.95, -10.37, -0.06], ["V", -6.95, -12.7, -0.07], ["V", -8.08, -9.23, -2.35], ["V", -5.77, -9.23, -2.39], ["V", -9.28, -6.88, -3.47], ["V", -9.28, -6.86, -1.18], ["V", -6.98, -5.7, -4.56], ["V", -6.95, -8.07, -4.62], ["V", -8.13, -9.22, 2.22], ["V", -5.81, -9.21, 2.26], ["V", -9.26, -6.87, 1.08], ["V", -9.23, -6.84, 3.32], ["V", -6.96, -5.66, -0.1], ["V", -6.95, -8.08, -0.1], ["V", -6.91, -10.99, 7.0], ["V", -6.84, -7.46, 6.89], ["V", -9.25, -6.88, 5.65], ["V", -9.31, -16.05, -1.2], ["V", -6.96, -5.86, 4.56], ["V", -6.98, -8.01, 4.46], ["V", -8.08, -4.49, -2.31], ["V", -5.84, -4.46, -2.21], ["V", -9.28, -11.49, 5.72], ["V", -9.36, -2.33, -1.22], ["V", -6.99, -10.3, 4.59], ["V", -6.94, -12.54, 4.62], ["V", -7.74, -4.56, 2.17], ["V", -4.08, -4.42, 2.89], ["V", -9.27, -2.29, 1.08], ["V", -9.3, -11.45, -5.79], ["V", -5.23, -9.16, 9.04], ["V", -6.99, -3.01, -0.12], ["V", -8.07, -13.87, -2.32], ["V", -5.87, -13.9, -2.24], ["V", -9.19, -11.48, -3.49], ["V", -9.22, -11.51, -1.19], ["V", -6.95, -10.37, -4.64], ["V", -6.78, -12.72, -4.69], ["V", -8.18, -9.1, -6.96], ["V", -5.88, -9.12, -6.9], ["V", -9.33, -16.08, 1.12], ["V", -9.32, -6.89, -5.77], ["V", -6.97, -15.31, -0.07], ["V", -8.75, -9.21, 9.0], ["V", -3.51, -13.76, 2.34], ["V", -1.2, -13.75, 2.36], ["V", -4.63, -11.47, 1.12], ["V", -4.68, -11.47, 3.48], ["V", -2.33, -10.36, -0.05], ["V", -2.34, -12.56, -0.07], ["V", -3.45, -9.24, -2.36], ["V", -1.19, -9.1, -2.22], ["V", -4.67, -6.89, -3.46], ["V", -4.67, -6.88, -1.14], ["V", -2.38, -5.73, -4.55], ["V", -2.3, -8.29, -4.6], ["V", -3.51, -9.15, 2.28], ["V", -1.23, -9.14, 2.36], ["V", -4.73, -6.91, 1.12], ["V", -4.76, -6.87, 3.39], ["V", -2.44, -5.63, 0.07], ["V", -2.37, -7.99, 0.01], ["V", -3.87, -9.16, 7.0], ["V", -1.25, -9.16, 6.95], ["V", -4.54, -6.51, 5.55], ["V", -4.67, -16.02, -1.17], ["V", -2.36, -5.13, 4.65], ["V", -2.38, -7.91, 4.57], ["V", -3.56, -4.51, -2.18], ["V", -1.25, -4.51, -2.17], ["V", -4.66, -11.46, 5.86], ["V", -4.6, -2.32, -0.86], ["V", -2.38, -10.27, 4.65], ["V", -2.37, -12.57, 4.69], ["V", -1.33, -4.46, 2.43], ["V", -2.46, -6.73, 2.37], ["V", -4.81, -4.49, 0.31], ["V", -4.56, -2.32, 2.15], ["V", -2.42, -1.12, 0.13], ["V", -2.42, -3.32, 0.39], ["V", -3.55, -13.71, -2.21], ["V", -1.17, -13.75, -2.26], ["V", -4.54, -11.82, -3.86], ["V", -4.6, -11.51, -1.3], ["V", -2.36, -11.36, -5.8], ["V", -2.23, -11.5, -2.81], ["V", -3.65, -9.1, -7.01], ["V", -1.29, -9.16, -6.88], ["V", -4.64, -16.05, 1.17], ["V", -4.67, -6.91, -5.7], ["V", -2.38, -14.89, 0.01], ["V", -2.47, -17.24, 0.01], ["V", -12.79, -13.78, 2.26], ["V", -10.44, -13.78, 2.28], ["V", -0.06, -11.44, 1.15], ["V", -0.06, -11.43, 3.51], ["V", -11.59, -10.33, -0.04], ["V", -11.6, -12.64, -0.06], ["V", -12.78, -9.15, -2.35], ["V", -10.46, -9.16, -2.35], ["V", -0.08, -6.9, -3.42], ["V", -0.09, -6.83, -1.06], ["V", -11.66, -5.73, -4.61], ["V", -11.65, -8.1, -4.64], ["V", -12.77, -9.2, 2.26], ["V", -10.49, -9.17, 2.19], ["V", -0.11, -6.81, 1.29], ["V", -0.14, -6.73, 3.51], ["V", -11.59, -5.71, 0.0], ["V", -11.62, -8.02, -0.07], ["V", -12.71, -9.2, 6.84], ["V", -10.12, -9.21, 6.86], ["V", -0.03, -6.77, 5.73], ["V", -0.09, -16.03, -1.14], ["V", -11.54, -5.66, 4.56], ["V", -11.61, -7.99, 4.44], ["V", -12.82, -4.57, -2.29], ["V", -10.46, -4.56, -2.31], ["V", -0.06, -11.41, 5.86], ["V", -0.1, -2.25, -1.0], ["V", -11.61, -10.29, 4.57], ["V", -11.61, -12.63, 4.58], ["V", -12.69, -4.72, 2.3], ["V", -10.3, -4.57, 2.25], ["V", -0.11, -2.3, 1.73], ["V", -0.15, -13.03, -4.57], ["V", -11.51, -1.12, -0.05], ["V", -11.59, -3.46, -0.02], ["V", -12.75, -13.77, -2.35], ["V", -10.41, -13.81, -2.33], ["V", -0.19, -9.62, -4.58], ["V", -0.07, -11.44, -1.41], ["V", -11.6, -10.33, -4.62], ["V", -11.49, -12.64, -4.62], ["V", -12.8, -9.16, -6.96], ["V", -10.43, -9.18, -6.93], ["V", -0.07, -16.07, 1.21], ["V", -0.11, -6.93, -5.66], ["V", -11.6, -14.93, -0.04], ["V", -11.55, -17.28, -0.05]]}, "notes_on_the_results": {"doubts": ["The perfect crystal should give zero, but gives 15 µΩ·cm in PBEsol, 12 µΩ·cm in r²SCAN and 15 µΩ·cm in LDA, as the fit can take low transitions between a crystal's own bands for scattering. This value may be too high by about as much.", "In our other runs this crystal has imaginary harmonic phonons in PBEsol, though those hadn't converged with their meshes, and the perfect supercell's atoms moved little here. ", "In the relaxation up to 14 of a cell's atoms on sites moved by over 0.6 Å, so many of its defects may have changed their form, and the name says only how they began."]}, "run_times": ["relaxations with the learned potential PET-MAD, and not DFT, 4 runs (180 to 192 atoms): 17 to 779 s each on 4 vCPUs (Intel Xeon).", "PBEsol test for moments, in VASP, 4 runs (180 to 192 atoms): 3,319 to 4,078 s each on 32 vCPUs (AMD EPYC, Intel Xeon).", "PBEsol relaxation, in VASP, 6 runs (180 to 192 atoms): 1,529 to 9,322 s each on 32 vCPUs (AMD EPYC).", "r²SCAN single point with optical matrix elements, in VASP, 6 runs (180 to 192 atoms): 2,789 to 22,183 s each on 32 vCPUs (AMD EPYC, Intel Xeon).", "PBEsol single point with optical matrix elements, in VASP, 6 runs (180 to 192 atoms): 2,505 to 8,283 s each on 32 vCPUs (AMD EPYC, Intel Xeon).", "LDA single point with optical matrix elements, in VASP, 6 runs (180 to 192 atoms): 3,089 to 8,802 s each on 32 vCPUs (AMD EPYC, Intel Xeon)."]}